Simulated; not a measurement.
{"reaction": "MoF4(OH) → MoF3(OH) + F", "what": "Loss of F from tetrafluoro(hydroxo)molybdenum as a radical, in the gas", "ligands": {"OH": "hydroxo"}, "about": "Each species is calculated as one uncharged molecule in vacuum, in its lowest form found, whatever its form in a real solid, liquid or vapour. Molecules are chosen to fill series, and some have never been made.", "series": ["Loss of F from MoF4Z as a radical, in the gas", "Loss of F from MoFₙ(OH)₅₋ₙ as a radical, in the gas"], "method": {"program": "The DFT code, in Gaussian basis sets, with all electrons and scalar relativity (X2C).", "structures": "Shapes, conformers and spins were searched with the learned potential OrbMol-v2. The lowest few of each spin were then relaxed in PBE0-D3(BJ), which also gave the harmonic vibrations. That used x2c-TZVPPall on C and H, and the energies' basis on other atoms.", "energies": "Single points on those structures, each with a search for lower electronic states, in x2c-TZVPPall (quadruple zeta from K on) with added diffuse functions, and with no counterpoise correction. Open shells are unrestricted, and so is a singlet where that lowers it. Each species has the spin that is lowest in ωB97M-V, which is the main method. ωB97M(2) is a double hybrid. Its second-order term can fail badly for a partly filled d shell, above all in the first row.", "CCSD(T)": "On restricted Hartree–Fock orbitals, in x2c-TZVPPall, plus MP2's change on going to x2c-QZVPPall with added diffuse functions. Hf to Hg instead have cc-pwCVTZ-PP and cc-pwCVQZ-PP, with core potentials. The valence is correlated, with any shells just under it, and the rest is frozen. It isn't extrapolated to a complete basis.", "thermal_terms": "An ideal gas at 1 bar, of rigid rotors with PBE0-D3(BJ)'s unscaled harmonic vibrations. The entropy of modes under about 100 cm⁻¹ is damped by Grimme's formula. Only one conformer counts, so entropies and free energies of floppy molecules are rough. All the methods share these terms, and the spin–orbit shift.", "charges_and_bond_orders": "Intrinsic charges and spin populations come from the DFT code's own form of intrinsic atomic orbitals, and bond orders are Wiberg–Mayer indices in similar orbitals.", "spin_orbit_coupling": "Its shift is that of self-consistent two-component PBE0, in a triple-zeta basis with spin–orbit core potentials on heavy atoms. A light degenerate radical has its first-order lowering instead, and a free F, Cl or Br atom has its hydride's shift plus that lowering (an atom's from the DFT code's built-in PBE atom)."}, "check_against_measurements": "On 30 measured transition metals' bond enthalpies (nearly all to F, Cl or methyl, and none of them to Zr or Hf), ωB97M-V is off by a mean of 18 kJ/mol (4.8%), and passes the marks that were set beforehand. Its changes between like molecules are 23% off, and 47 of the 49 clear ones have the right sign. The other methods' mean errors are PBE0-D3(BJ) 3.7%, r²SCAN-D4 6.2%, ωB97M(2) 5.3%, CCSD(T) 3.8% on 25. CCSD(T)'s leaves out 1 case with a free Cu atom or opposed spins, withheld by a rule made after this check showed that such values can be far off.", "check_of_the_search": "Of 139 random reactions that were searched again, with 2.5 times the effort and other random starts, 0 of 263 species and 2 of 32 saddles came out over 4 kJ/mol lower. The largest fall in a barrier was 41 kJ/mol (13%). The reaction enthalpies moved by a mean of 0.1 kJ/mol (0.04%). That leaves out 1 whose repeat hadn't ended.", "products_less_reactants": {"enthalpy_at_298_K_kJ_per_mol": {"ωB97M-V": 414.9, "PBE0-D3(BJ)": 412.8, "r²SCAN-D4": 452.0, "ωB97M(2)": 426.1, "CCSD(T)": 416.2}, "agreement": "The 5 values agree on its sign. They span 39 kJ/mol, or 9% of ωB97M-V's.", "its_parts_kJ_per_mol": {"ωB97M-V electronic energy": 421.7, "spin–orbit shift": -1.6, "PBE0-D3(BJ) zero-point energy": -10.5, "heating to 298 K": 5.2}, "PBE0-D3(BJ)_entropy_at_298_K_J_per_mol_K": 155, "ωB97M-V_Gibbs_energy_at_1_bar_kJ_per_mol": {"298 K": 369, "500 K": 338, "700 K": 308}, "D3(BJ)_dispersion's_part_of_PBE0's_value_kJ_per_mol": 2.6}, "the_broken_bond_in_PBE0-D3(BJ)": {"ligand": "F", "distances_Å": {"Mo–F": 1.883}, "bond_order": 0.69, "relaxed_force_constant_N_per_m": 387, "ligand's_intrinsic_charge_e": -0.52, "ligand's_Bader_charge_e": -0.65, "electronic_energy_to_part_the_unrelaxed_fragments_kJ_per_mol": 471, "their_relaxation_afterwards_kJ_per_mol": {"the rest": -52, "the ligand": 0}}, "ceilings_on_the_rate": {"method": "A rough ceiling, as no path was searched: the equilibrium constant, times the rate at which the two products would rejoin if every collision of hard spheres 5 Å across did so, and at most kT/h. A barrier to rejoining, a change of spin or the need to line up makes the real rate lower, perhaps by powers of ten. It's the forward rate alone, in the high-pressure limit, so a small molecule at a reactor's pressure can be far slower, and a surface far faster. The rates aren't checked against measurements, and an error of 10 kJ/mol changes one 8-fold at 300 °C. The methods share their entropies, whose error can be tenfold too, and isn't in the spread.", "200 °C": {"log10_of_the_rate_per_s": {"ωB97M-V": -27.8, "PBE0-D3(BJ)": -27.6, "r²SCAN-D4": -31.9, "ωB97M(2)": -29.0, "CCSD(T)": -28.0}, "spread_across_methods_in_powers_of_ten": 4.3, "in_ωB97M-V": {"set_by": "the products' parting", "ΔH_kJ_per_mol": 416, "log10_of_the_prefactor_of_exp(−ΔH/RT)_per_s": 18.1}}, "300 °C": {"log10_of_the_rate_per_s": {"ωB97M-V": -19.9, "PBE0-D3(BJ)": -19.7, "r²SCAN-D4": -23.3, "ωB97M(2)": -20.9, "CCSD(T)": -20.0}, "spread_across_methods_in_powers_of_ten": 3.6, "in_ωB97M-V": {"set_by": "the products' parting", "ΔH_kJ_per_mol": 416, "log10_of_the_prefactor_of_exp(−ΔH/RT)_per_s": 18.0}}, "400 °C": {"log10_of_the_rate_per_s": {"ωB97M-V": -14.3, "PBE0-D3(BJ)": -14.1, "r²SCAN-D4": -17.2, "ωB97M(2)": -15.2, "CCSD(T)": -14.4}, "spread_across_methods_in_powers_of_ten": 3.0, "in_ωB97M-V": {"set_by": "the products' parting", "ΔH_kJ_per_mol": 416, "log10_of_the_prefactor_of_exp(−ΔH/RT)_per_s": 18.0}}}, "species": [{"species": "MoF4(OH)", "name": "tetrafluoro(hydroxo)molybdenum", "formula": "HF4MoO", "spin": "doublet", "⟨S²⟩_in_ωB97M-V": 0.753, "starts_relaxed": {"by the learned potential": 24, "by DFT, until clearly higher": 5}, "in_PBE0-D3(BJ)": {"bonds_to_the_centre": [{"ligand": "F", "count": 2, "distances_Å": {"Mo–F": 1.809}, "bond_order": 0.84, "relaxed_force_constant_N_per_m": 468, "ligand's_intrinsic_charge_e": -0.41}, {"ligand": "F", "count": 1, "distances_Å": {"Mo–F": 1.883}, "bond_order": 0.69, "relaxed_force_constant_N_per_m": 387, "ligand's_intrinsic_charge_e": -0.52}, {"ligand": "F", "count": 1, "distances_Å": {"Mo–F": 1.862}, "bond_order": 0.75, "relaxed_force_constant_N_per_m": 429, "ligand's_intrinsic_charge_e": -0.48}, {"ligand": "OH", "count": 1, "distances_Å": {"Mo–O": 1.835}, "bond_order": 1.1, "relaxed_force_constant_N_per_m": 470, "ligand's_intrinsic_charge_e": -0.25}], "angles_degrees": {"F–Mo–F": [90, 91, 132, 179], "F–Mo–O": [86, 92, 114]}, "centre's_charge_e": {"intrinsic": 2.08, "Bader": 2.84}, "centre's_intrinsic_spin_population": 0.87, "dipole_moment_D": 1.41, "highest_filled_level_eV": -7.79, "orbital_gap_eV": 3.43, "zero_point_energy_kJ_per_mol": 61.5, "entropy_at_298_K_J_per_mol_K": 366, "strongest_harmonic_infrared_bands_[cm⁻¹,km/mol]": [[680, 289], [724, 375], [774, 124], [924, 121], [3754, 118]], "atoms_Å": "Mo 0.000 0.000 0.000; F 0.202 0.481 -1.732; F 1.872 -0.034 0.207; F -1.853 0.070 -0.173; F -0.116 -1.620 0.797; O 0.012 1.411 1.174; H 0.908 1.631 1.469"}}, {"species": "MoF3(OH)", "name": "trifluoro(hydroxo)molybdenum", "formula": "HF3MoO", "spin": "triplet", "⟨S²⟩_in_ωB97M-V": 2.005, "spins_tried": ["singlet", "triplet"], "electronic_energies_of_other_low_spins_over_this_one_kJ_per_mol": {"broken-symmetry singlet (a mixture of spins, with ⟨S²⟩ = 0.94 in ωB97M-V)": {"ωB97M-V": 30.9, "PBE0-D3(BJ)": 33.6, "r²SCAN-D4": 35.7, "ωB97M(2)": 31.4}}, "starts_relaxed": {"by the learned potential": 50, "by DFT, until clearly higher": 12}, "in_PBE0-D3(BJ)": {"bonds_to_the_centre": [{"ligand": "F", "count": 2, "distances_Å": {"Mo–F": 1.849}, "bond_order": 0.78, "relaxed_force_constant_N_per_m": 431, "ligand's_intrinsic_charge_e": -0.49}, {"ligand": "F", "count": 1, "distances_Å": {"Mo–F": 1.873}, "bond_order": 0.78, "relaxed_force_constant_N_per_m": 408, "ligand's_intrinsic_charge_e": -0.51}, {"ligand": "OH", "count": 1, "distances_Å": {"Mo–O": 1.866}, "bond_order": 1.02, "relaxed_force_constant_N_per_m": 405, "ligand's_intrinsic_charge_e": -0.34}], "angles_degrees": {"F–Mo–F": [108, 117], "F–Mo–O": [91, 115]}, "centre's_charge_e": {"intrinsic": 1.84, "Bader": 2.41}, "centre's_intrinsic_spin_population": 1.76, "dipole_moment_D": 1.13, "highest_filled_level_eV": -6.96, "orbital_gap_eV": 4.52, "zero_point_energy_kJ_per_mol": 51.0, "entropy_at_298_K_J_per_mol_K": 362, "strongest_harmonic_infrared_bands_[cm⁻¹,km/mol]": [[445, 126], [648, 120], [689, 284], [734, 154], [840, 103]], "atoms_Å": "Mo 0.000 0.000 0.000; F -0.804 -1.663 -0.094; F -0.840 1.383 -0.896; F 0.102 0.477 1.809; O 1.861 -0.014 -0.135; H 2.326 0.207 0.681"}}, {"species": "F", "name": "fluorine atom", "formula": "F", "smiles": "[F]", "spin": "doublet", "⟨S²⟩_in_ωB97M-V": 0.752}], "run_times": ["search over shapes, conformers and spins, with the learned potential OrbMol-v2, 2 runs (6 to 7 atoms): 26 to 36 s each on 4 vCPUs (AMD EPYC).", "PBE0-D3(BJ) relaxations and vibrations, in the DFT code, 3 runs (1 to 7 atoms): 4 to 1,804 s each on 4 vCPUs (AMD EPYC).", "single points in four functionals, with PBE0's charges and bond orders, in the DFT code, 4 runs (1 to 7 atoms): 3 to 107 s each on 4 vCPUs (AMD EPYC).", "PBE0 single points without and with spin–orbit coupling, in the DFT code, 3 runs (2 to 7 atoms): 3 to 38 s each on 4 vCPUs (AMD EPYC).", "CCSD(T) in a triple-zeta basis, and MP2 in a quadruple-zeta one, in the DFT code, 2 runs (6 to 7 atoms): 203 to 570 s each on 8 vCPUs (AMD EPYC).", "CCSD(T) in a triple-zeta basis, and MP2 in a quadruple-zeta one, in the DFT code (1 atoms): 4 s on 4 vCPUs (AMD EPYC).", "PBE0-D3(BJ) single points of the two unrelaxed fragments, in the DFT code (6 atoms): 8 s on 4 vCPUs (AMD EPYC)."]}